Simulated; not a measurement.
{"material": "amorphous SiO₂/largely crystalline HfO₂ with an oxide layer of 75% Nb and 25% Ga", "family": "dipole layers between amorphous silica and largely crystalline hafnia", "design": {"dopant": "Ga", "codopant": "Nb", "share": 75}, "added_cations_1e14_per_cm2": {"Ga": 1.81, "Nb": 5.44}, "method": "Learned potentials made this structure. NEP89 quenched the two films, and PET-MAD relaxed them, and then, with every mass set to 25 u, melted the middle of the stack at 5000 K, held it at 3200 K for 4.5 ps, cooled it to 1400 K in 9 ps and then to 100 K, and relaxed it. r²SCAN at 500 eV (PAW, Γ point, dipole correction) then relaxed it for up to 12 steps, towards 0.12 eV/Å. Atoms tagged 0 stayed where the potentials put them, and those tagged 2 moved as one body. The undoped stacks' and crystalline oxides' values were calculated beforehand in the DFT code, with the same PAW files. A threshold shift is the vacuum step of a blank, which is the same stack with a layer of HfO₂, less this stack's.", "check_against_measurements": "This method missed its check: for six elements, differences between mean shifts were 0.32 V off, where 0.25 was allowed and predicting no change gives 0.44. That supports a large change's direction, and not its size. The other quantities are unchecked. No measured shift was compared for Ga. No measured shift was compared for Nb.", "limits": "There is no silicon channel, gate metal or fixed charge, and the layer was put at the interface by hand. The potentials have no explicit long-range electrostatics. PET-MAD's energies favour large dipoles more than r²SCAN's do, so it probably exaggerates differences between layers. The slab's free faces can set its gap. The melt's height is fixed by an assumed volume for each oxide, which the added thickness mostly repeats.", "note": "This is one small glass. Its step scatters from glass to glass by 0.6 to 1.2 V, depending on the layer, so only the mean of many is a prediction. A state's shares are as the DFT code divides it among the atoms, and another division would give other shares.", "zero_of_the_shifts": "The blank only adds HfO₂ to HfO₂, which should shift nothing, yet its vacuum step lies 0.26 ± 0.05 V from that of the stack with no layer, for an unknown cause. So the zero of these shifts is unsure by about that much, and those from the blank were mostly more negative than the measured ones. This layer's mean shift is negative from the blank and positive from the stack with no layer, so the calculation doesn't show which way it moves a threshold.", "threshold_shift_of_all_cells_V": {"mean": -0.053, "standard_error": 0.064, "cells": 125, "mean_from_the_stack_with_no_layer": 0.201}, "r2SCAN": {"vacuum_step_hafnia_less_silica_eV": -1.798, "slab_gap_eV": 3.173, "highest_filled_state_shares": {"Si": 0.0, "O": 0.93, "Hf": 0.04, "Ga": 0.02, "Nb": 0.01}, "lowest_empty_state_shares": {"Si": 0.01, "O": 0.31, "Hf": 0.02, "Ga": 0.0, "Nb": 0.67}, "threshold_shift_V": 0.254, "largest_force_left_eV_per_angstrom": 0.094, "dopants": {"Ga": {"effective_coordination_number": 4.24, "oxygen_bond_angstrom": 1.856, "share_of_its_oxygens_on_Si": 0.11, "share_of_its_oxygens_on_Hf": 0.67}, "Nb": {"effective_coordination_number": 4.51, "oxygen_bond_angstrom": 1.908, "share_of_its_oxygens_on_Si": 0.29, "share_of_its_oxygens_on_Hf": 0.38}}, "Si_O_Si_bridges": 45, "oxygens_on_one_Si": 7, "O_O_bonds": 0}, "structure_from_the_learned_potentials": {"cell_angstrom": [10.5, 10.5, 29.0], "elements": "Si O Si Si Si O O O O Si O O Si O O O O O Si O O Si O O Si Si O Si O Si O O O O Si O O Si O Si O O O Si Si O Si Si Si O Si O O O Si O O O O O O O O Si O O O O O Si O O Hf O Hf O O O O O O Hf O O O Hf Hf O Hf O O Hf Hf Hf O O Hf O Hf O O Hf Hf Hf O Hf O O O Hf O O Hf Hf Hf O O O O O O Hf O O Hf O O O O O O O O O O Hf O O Hf Hf O O O O Ga O Nb Nb O O O Ga O O O O O Nb O Nb O O O Nb O O O O Nb O", "tags": "00001001110001000001110011011001110110111000011011000011100110111100100022121212221221212222211121112112212222112212212112211122222111111211111111111111111111111111111111", "positions_angstrom": [[8.664, 9.329, 6.054], [10.185, 8.838, 5.993], [7.684, 6.596, 5.907], [7.259, 2.282, 8.333], [7.808, 8.621, 11.452], [2.057, 10.131, 5.975], [5.978, 1.662, 7.539], [2.679, 5.445, 11.247], [4.913, 5.915, 12.351], [2.796, 2.363, 8.95], [9.453, 3.037, 5.06], [3.985, 9.291, 7.45], [4.941, 5.082, 6.08], [10.28, 0.023, 9.58], [10.035, 4.465, 7.309], [1.264, 8.725, 8.039], [8.048, 9.364, 7.574], [1.68, 3.224, 8.106], [7.469, 8.053, 8.373], [3.874, 0.224, 12.024], [3.615, 7.338, 9.446], [9.844, 2.888, 12.66], [6.226, 5.941, 5.564], [8.746, 0.332, 5.443], [5.248, 4.39, 9.002], [3.966, 6.45, 10.856], [8.416, 2.32, 7.217], [9.058, 0.722, 10.445], [4.145, 3.213, 9.139], [5.539, 1.998, 5.993], [4.389, 0.881, 5.723], [0.393, 6.238, 12.189], [0.247, 8.132, 10.486], [7.935, 1.438, 9.528], [3.386, 0.126, 6.764], [2.41, 1.94, 10.501], [0.537, 4.982, 9.76], [2.026, 5.938, 5.927], [8.228, 10.167, 11.334], [3.646, 9.434, 11.083], [6.726, 3.697, 8.935], [6.88, 1.986, 5.07], [7.811, 8.13, 5.306], [4.512, 8.522, 8.751], [0.859, 4.606, 8.223], [9.672, 1.768, 11.513], [3.117, 1.657, 11.955], [1.22, 8.806, 6.417], [1.07, 5.107, 11.29], [5.117, 5.471, 10.157], [9.922, 4.499, 5.68], [8.8, 5.603, 5.285], [1.813, 5.718, 7.528], [5.887, 7.891, 8.232], [0.022, 7.794, 12.068], [9.987, 10.238, 15.218], [6.418, 8.454, 12.257], [4.932, 5.23, 7.684], [3.539, 5.602, 5.462], [2.232, 9.685, 10.326], [10.334, 2.357, 14.154], [0.9, 5.006, 5.164], [4.808, 9.569, 9.951], [0.875, 9.283, 9.543], [7.829, 8.02, 9.938], [7.118, 5.088, 16.444], [4.967, 3.49, 5.769], [1.839, 7.519, 5.674], [0.876, 8.673, 13.119], [8.409, 1.913, 5.646], [7.998, 6.759, 7.521], [3.024, 1.074, 8.008], [6.218, 5.274, 22.414], [7.329, 3.524, 22.124], [4.543, 0.035, 19.779], [10.05, 0.022, 21.926], [4.202, 6.038, 14.639], [7.66, 1.775, 23.938], [8.556, 3.402, 18.312], [4.851, 1.772, 23.89], [10.05, 3.517, 21.922], [3.553, 0.022, 23.513], [2.51, 5.513, 16.749], [2.081, 0.021, 22.121], [7.331, 0.027, 22.124], [2.017, 8.819, 18.571], [0.966, 1.772, 22.403], [3.483, 5.294, 19.506], [0.968, 8.772, 22.406], [2.409, 8.773, 23.936], [2.408, 1.774, 23.929], [8.805, 3.522, 23.511], [0.967, 5.27, 22.404], [10.0, 3.533, 19.803], [8.598, 0.449, 17.843], [6.07, 0.105, 18.362], [6.218, 8.776, 22.412], [8.797, 6.551, 17.877], [9.927, 6.933, 19.756], [5.944, 5.284, 20.285], [4.802, 0.025, 21.93], [4.654, 7.093, 19.768], [3.315, 7.151, 16.112], [8.805, 0.024, 23.513], [7.662, 5.273, 23.94], [1.92, 1.643, 18.189], [10.103, 1.773, 23.882], [4.852, 5.273, 23.888], [2.08, 7.022, 22.122], [6.215, 1.775, 22.413], [5.961, 3.473, 18.395], [4.061, 2.936, 12.302], [3.554, 7.021, 23.514], [3.551, 3.522, 23.513], [9.883, 0.032, 19.804], [10.048, 7.021, 21.922], [4.851, 8.772, 23.886], [3.378, 8.767, 20.137], [2.408, 5.272, 23.934], [0.667, 8.833, 20.261], [5.881, 1.767, 20.329], [8.807, 7.022, 23.514], [7.661, 8.778, 23.939], [0.692, 1.694, 20.163], [4.609, 3.625, 19.877], [1.004, 6.995, 18.499], [4.8, 7.022, 21.929], [10.103, 5.27, 23.879], [4.8, 3.522, 21.93], [2.08, 3.524, 22.117], [10.103, 8.767, 23.882], [3.739, 7.666, 17.971], [2.584, 4.001, 14.324], [5.912, 8.831, 20.211], [3.202, 10.479, 18.259], [7.118, 8.835, 18.374], [0.682, 5.27, 20.308], [7.33, 7.026, 22.129], [7.224, 1.852, 18.769], [7.294, 5.149, 18.547], [0.356, 2.118, 16.585], [8.725, 8.767, 19.552], [1.132, 3.592, 18.499], [0.677, 10.447, 18.205], [1.894, 5.299, 18.455], [8.93, 7.886, 12.35], [7.763, 3.951, 14.879], [8.338, 6.823, 15.977], [0.608, 3.775, 12.104], [2.736, 1.924, 16.283], [6.993, 6.756, 14.414], [0.57, 8.761, 14.901], [3.803, 7.948, 11.824], [1.877, 8.542, 16.169], [2.181, 1.503, 13.315], [3.425, 2.058, 19.542], [9.177, 5.028, 15.108], [1.716, 2.484, 14.843], [7.93, 2.209, 15.665], [4.326, 4.459, 13.459], [9.896, 7.446, 15.336], [7.546, 8.484, 16.467], [8.4, 3.548, 13.048], [5.476, 7.458, 13.637], [4.673, 8.458, 14.909], [8.707, 5.268, 20.032], [5.858, 3.894, 14.242], [8.634, 1.657, 20.159], [9.392, 1.104, 16.22], [6.234, 7.0, 18.449]]}, "structure_after_r2SCAN": {"cell_angstrom": [10.5, 10.5, 29.0], "elements": "Si O Si Si Si O O O O Si O O Si O O O O O Si O O Si O O Si Si O Si O Si O O O O Si O O Si O Si O O O Si Si O Si Si Si O Si O O O Si O O O O O O O O Si O O O O O Si O O Hf O Hf O O O O O O Hf O O O Hf Hf O Hf O O Hf Hf Hf O O Hf O Hf O O Hf Hf Hf O Hf O O O Hf O O Hf Hf Hf O O O O O O Hf O O Hf O O O O O O O O O O Hf O O Hf Hf O O O O Ga O Nb Nb O O O Ga O O O O O Nb O Nb O O O Nb O O O O Nb O", "tags": "00001001110001000001110011011001110110111000011011000011100110111100100022121212221221212222211121112112212222112212212112211122222111111211111111111111111111111111111111", "positions_angstrom": [[8.664, 9.329, 6.054], [10.185, 8.838, 5.993], [7.684, 6.596, 5.907], [7.259, 2.282, 8.333], [7.826, 8.708, 11.426], [2.057, 10.131, 5.975], [5.978, 1.662, 7.539], [2.746, 5.475, 11.342], [5.037, 6.098, 12.23], [2.795, 2.367, 8.932], [9.453, 3.037, 5.06], [3.985, 9.291, 7.45], [4.941, 5.082, 6.08], [10.317, 0.114, 9.487], [10.035, 4.465, 7.309], [1.264, 8.725, 8.039], [8.048, 9.364, 7.574], [1.68, 3.224, 8.106], [7.469, 8.053, 8.373], [3.849, 0.314, 11.996], [3.618, 7.345, 9.451], [9.777, 3.011, 12.53], [6.226, 5.941, 5.564], [8.746, 0.332, 5.443], [5.25, 4.361, 8.977], [4.014, 6.487, 10.839], [8.416, 2.32, 7.217], [9.104, 0.778, 10.379], [4.167, 3.175, 9.106], [5.539, 1.998, 5.993], [4.389, 0.881, 5.723], [0.477, 6.365, 12.16], [0.165, 8.194, 10.398], [7.9, 1.4, 9.509], [3.386, 0.126, 6.764], [2.379, 1.994, 10.48], [0.603, 5.038, 9.762], [2.026, 5.938, 5.927], [8.405, 10.204, 11.341], [3.616, 9.52, 11.061], [6.742, 3.701, 8.928], [6.88, 1.986, 5.07], [7.811, 8.13, 5.306], [4.512, 8.522, 8.751], [0.859, 4.606, 8.223], [9.682, 1.911, 11.368], [3.109, 1.756, 11.925], [1.22, 8.806, 6.417], [1.112, 5.19, 11.294], [5.076, 5.428, 10.126], [9.922, 4.499, 5.68], [8.8, 5.603, 5.285], [1.813, 5.718, 7.528], [5.887, 7.891, 8.232], [-0.016, 7.88, 11.984], [9.816, 10.428, 14.986], [6.406, 8.702, 12.185], [4.932, 5.23, 7.684], [3.539, 5.602, 5.462], [2.203, 9.72, 10.307], [10.212, 2.458, 14.028], [0.9, 5.006, 5.164], [4.777, 9.602, 9.928], [0.858, 9.337, 9.499], [7.809, 8.072, 9.934], [7.051, 5.367, 16.206], [4.967, 3.49, 5.769], [1.839, 7.519, 5.674], [0.815, 8.871, 12.945], [8.409, 1.913, 5.646], [7.998, 6.759, 7.521], [3.024, 1.074, 8.008], [6.05, 5.572, 22.116], [7.162, 3.822, 21.825], [4.414, 0.322, 19.487], [9.884, 0.32, 21.628], [4.1, 6.274, 14.42], [7.493, 2.073, 23.639], [8.425, 3.7, 18.036], [4.684, 2.07, 23.591], [9.882, 3.815, 21.624], [3.386, 0.319, 23.214], [2.322, 5.776, 16.48], [1.914, 0.319, 21.822], [7.164, 0.324, 21.826], [1.878, 9.105, 18.284], [0.799, 2.069, 22.105], [3.339, 5.577, 19.212], [0.8, 9.069, 22.107], [2.242, 9.07, 23.637], [2.241, 2.072, 23.63], [8.638, 3.82, 23.212], [0.8, 5.568, 22.106], [9.839, 3.824, 19.515], [8.464, 0.712, 17.578], [5.923, 0.388, 18.058], [6.051, 9.074, 22.114], [8.69, 6.823, 17.651], [9.777, 7.233, 19.471], [5.792, 5.574, 19.995], [4.634, 0.322, 21.631], [4.514, 7.376, 19.469], [3.162, 7.393, 15.854], [8.638, 0.322, 23.214], [7.495, 5.571, 23.642], [1.765, 1.918, 17.979], [9.936, 2.07, 23.584], [4.685, 5.571, 23.59], [1.913, 7.319, 21.824], [6.048, 2.073, 22.115], [5.827, 3.767, 18.099], [4.073, 3.026, 12.234], [3.387, 7.319, 23.216], [3.384, 3.819, 23.214], [9.721, 0.31, 19.505], [9.881, 7.318, 21.624], [4.684, 9.069, 23.587], [3.238, 9.043, 19.847], [2.241, 5.569, 23.636], [0.511, 9.132, 19.969], [5.746, 2.06, 20.021], [8.64, 7.32, 23.215], [7.494, 9.076, 23.641], [0.545, 1.966, 19.87], [4.468, 3.913, 19.575], [0.863, 7.294, 18.227], [4.633, 7.32, 21.631], [9.936, 5.568, 23.58], [4.633, 3.82, 21.632], [1.913, 3.821, 21.819], [9.936, 9.065, 23.583], [3.61, 7.926, 17.688], [2.528, 4.232, 14.111], [5.765, 9.126, 19.912], [3.055, 10.774, 17.995], [6.982, 9.128, 18.072], [0.54, 5.57, 20.008], [7.162, 7.323, 21.831], [7.084, 2.138, 18.452], [7.163, 5.434, 18.294], [0.272, 2.361, 16.378], [8.563, 9.055, 19.275], [0.982, 3.878, 18.241], [0.521, 10.716, 17.909], [1.728, 5.588, 18.198], [8.892, 7.867, 12.3], [7.702, 4.178, 14.664], [8.264, 7.063, 15.744], [0.591, 3.882, 12.099], [2.675, 2.257, 16.106], [6.943, 6.939, 14.216], [0.45, 9.004, 14.707], [3.78, 8.046, 11.821], [1.766, 8.841, 15.961], [2.128, 1.661, 13.246], [3.284, 2.341, 19.301], [9.143, 5.193, 14.936], [1.629, 2.746, 14.691], [7.811, 2.451, 15.487], [4.264, 4.647, 13.279], [9.86, 7.617, 15.117], [7.501, 8.74, 16.192], [8.341, 3.714, 12.848], [5.405, 7.692, 13.503], [4.608, 8.7, 14.77], [8.559, 5.551, 19.788], [5.754, 4.097, 14.134], [8.483, 1.95, 19.858], [9.309, 1.347, 15.957], [6.111, 7.29, 18.163]]}, "run_times": ["melt and quench of 2 cells with the learned potential PET-MAD, 64 runs (170 atoms): 2,083 to 6,668 s each on 4 vCPUs (AMD EPYC, Intel Xeon).", "r²SCAN relaxation, 128 runs (170 atoms): 102 to 1,479 s each on 16 vCPUs (AMD EPYC, Intel Xeon).", "HSE06 single point, 4 runs (170 atoms): 487 to 857 s each on 16 vCPUs (AMD EPYC, Intel Xeon)."]}